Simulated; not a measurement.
{"formula": "Na3MoCl6", "space_group": "P-31c", "property": "magnetic ground state among collinear orders", "method": {"name": "r²SCAN+U+rVV10 (U = 2.7 eV on Mo)", "program": "dft", "known_error": "On oxides and halides with a U in our tests, it told rightly whether a magnet has a net moment or is an antiferromagnet in 158 of 184, missed measured ordered moments by 0.3 μB on average, and gave an order to 10 of 11 that really have none. Its competing phases and elements may have used one too. Put on one zero, their energies agreed within 0.13 meV per atom in nine of ten, but about one magnetic run in fifty ended in another state."}, "notes": ["The moments are spins alone, and a site's is that within a sphere whose radius is about 0.4 of its atom's shortest bond. That holds only a third to three quarters of a 4d or 5d ion's spin."], "caution": "Some of these results are doubtful; see the notes after them.", "values": {"magnetic_order": "ferromagnetic", "kind_of_order_is_decided_in_this_method": false, "net_moment_μB_per_formula_unit": 3.0, "magnetisation_T": 0.14, "site_moments_μB": {"Mo": 2.17}, "list_of_orders": [{"order": "spins opposed in 2/3 of the Mo–Mo pairs at 6.79 Å and 1/3 at 7.26 Å", "energy_meV_per_magnetic_atom": -0.1}, {"order": "spins opposed in 2/3 of the Mo–Mo pairs at 6.79 Å and half at 7.26 Å", "energy_meV_per_magnetic_atom": -0.1}, {"order": "spins opposed in 2/3 of the Mo–Mo pairs at 6.79 Å and 2/3 at 7.26 Å", "energy_meV_per_magnetic_atom": 0.0}, {"order": "parallel spins", "energy_meV_per_magnetic_atom": 0}]}, "structure": {"cell": {"a": 6.79, "c": 12.215}, "sites": [["Na", "2a", 0, 0, 0.25], ["Na", "4f", "1/3", "2/3", 0.5377], ["Mo", "2c", "1/3", "2/3", 0.25], ["Cl", "12i", 0.0464, 0.3658, 0.1298]], "relaxed_in": "r²SCAN+U+rVV10 (U = 2.7 eV on Mo)", "starting_structure": "a measured one from the Crystallography Open Database"}, "ground_state": {"method": "r²SCAN+U+rVV10", "program": "dft", "energy_above_hull_meV_per_atom": 0}, "notes_on_the_results": {"notes": ["By their coarse meshes of k-points, the list's energies can be several meV off.", "The lowest orders that were compared lie within 1 meV per magnetic atom of each other, so in this method the crystal would order only below about 10 K, if at all, unless other pairs of spins couple more strongly.", "The magnetic order is undecided, since the lowest states are too close to rank with confidence. One of them has opposed spins and no net moment, and the values are for another.", "This is the lowest state found from seven collinear starts. The list's distances and energies, per Mo, are from rougher runs with fewer k-points, on the structure relaxed from parallel spins. The differences below zero are too small for those runs to tell, and weren't followed up. The gap depends on the order: in r²SCAN+U+rVV10 and on the same k-points, another state, with opposed spins and no net moment, has a gap that is 0.19 eV wider. The list leaves out further states, from 0.0 up.", "The gap in r²SCAN+U+rVV10 may be too narrow, but a U on Mo or W can also open a gap in a crystal that is really a metal."]}}